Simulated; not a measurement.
{"reaction": "[Y(C₂H₄NO₂)(H₂O)₆]²⁺ ⇌ [Y(C₂H₄NO₂)(OH)(H₂O)₅]⁺ + H⁺", "what": "Loss of a proton from Y(III) with 1 × glycinate, at a net charge of +2", "ligand": {"name": "glycinate", "as_a_neutral_molecule": "C₂H₅NO₂", "SMILES_without_its_movable_protons,_and_with_its_donors_numbered": "[NH2:1]CC([O-:2])=[O:3]"}, "about": "An equilibrium in water at 25 °C and infinite dilution, of the sort that decides what wet etches, cleans and polishes dissolve and keep in solution. A complex here has one central atom, and is given in its lowest form found, with whatever number of bound waters that has. Ions and ligands are crossed to fill series, so many of these species would really precipitate, polymerise or react further, or form too slowly to be seen, and none of that is considered.", "series": ["Loss of a proton from M(III) with 1 × glycinate, at a net charge of +2", "Loss of a proton from Y(III) with 1 × L, at a net charge of +2", "Loss of a proton from Y(III) with n × glycinate, at a net charge of +3 − n", "Loss of a proton from Y(III) with 1 × glycinate, at a net charge of q"], "method": {"solvent": "There are two models of the water, both inside a continuum. The fuller one gives each solute 12 explicit outer waters, beyond any that are bound to its centre. The other has no outer waters. The continuum has no hydrogen bonds, and hydrates small or highly charged ions too weakly, so without outer waters a reaction that neutralises charge is often too favourable by many powers of ten.", "structures": "The learned potential OrbMol-v2, with a cheap continuum and corrections from DFT, searched the number of bound waters, the donors, the protons' places, the shape and the conformation. The lowest forms were then relaxed in B3LYP-D4 by PySCF, in C-PCM water with SMD's radii, with def2-SVP on H to F, def2-TZVP on heavier atoms (less the main groups' f functions), and diffuse functions on N, chalcogens and halogens. They were ranked by their free energy in ωB97M-V, the main method, less 8 kJ/mol for each bound water, which is our estimate of its gain from outer waters. The lowest was given outer waters, as were any close second and any likely form with one or two more bound waters, which may last only among outer ones. The lowest of those was then taken, by that method and the potential's vibrations, or by DFT's own where those were in doubt. It's used in every method. The model with no outer waters uses the form from which that cluster was begun, which needn't be its own lowest. Except under its clusters, a species is described below as it is with no outer waters.", "outer_waters": "The learned potential searched about 250 arrangements of the outer waters on that form, and B3LYP-D4 relaxed the whole of the likeliest cluster in which the solute keeps its protons and ligands. Its vibrations are from one-sided differences of DFT's forces, less the potential's estimate of their anharmonic error. A solute X has the chemical potential of X(H₂O)₁₂, less that of (H₂O)₁₂ at a twelfth of the liquid's concentration. One minimum so stands for the liquid's many arrangements. Bound waters may come off as it relaxes, which leaves more than 12 outer ones, and those further ones are subtracted at water's own chemical potential. The solute's conformation isn't searched again among the waters, so it may keep an inner hydrogen bond that they would really open. A free ligand, or an ion with only water's ligands, usually has the mean of two or three independent searches. Any CCSD(T) value with outer waters is ωB97M-V's, plus what CCSD(T) changes in the reaction without them, in which each proton is for this counted as H₃O⁺ less H₂O. There is none if a species has another form among the waters.", "free_energies": "All methods share the terms for nuclear motion: a rigid rotor with B3LYP-D4's unscaled harmonic vibrations, from differences of its forces, with Grimme's free-rotor entropy for modes under about 100 cm⁻¹. Small imaginary wavenumbers, which waters' nearly free turns often give, count as real. The terms include the spin's multiplicity and the symmetry number, which for a complex and its clusters is that of its donors on the nearest ideal polyhedron, halved if it's chiral and its ligand isn't. A linear complex has the whole molecule's, if that is larger. Other forms, conformers and orbital degeneracy aren't counted. Solutes are at 1 mol/L, and water is the pure liquid.", "energies": "Final energies are single points by PySCF, in the def2-TZVPD basis with density fitting, in SMD's continuum of water at 25 °C, with SMD18's radii for Br and I and at least 2 Å for each metal. Elements past Kr have def2's scalar-relativistic core potentials, and there is no other relativity, no spin–orbit coupling and no counterpoise correction. The second continuum is C-PCM, with 1.2 times the van der Waals radii (1.32 Å for H, and at least 2.4 Å for metals) and no surface tensions. The values in a vacuum are on the same structures. There most ions with two or more negative charges don't bind their last electrons, which only the basis holds in. CCSD(T) is a composite estimate of its basis limit in a vacuum, with ωB97M-V's solvation energy added: Hartree–Fock in quadruple zeta, MP2's correlation extrapolated from triple and quadruple zeta (both by PySCF), and Psi4's DLPNO-CCSD(T) less its local MP2 in triple zeta, with its normal cut-offs, but for a tight one on pairs and looser ones on triples. The bases are jun-cc-pV(n+d)Z for H, B to F and Al to Cl, cc-pwCVnZ for the d block, and aug-cc-pwCVnZ less its highest diffuse shell for the heavier p block, with core potentials from Cu on. The d block's outer cores and the heavier p block's d shells are correlated, and other cores are frozen. On 14 small reactions of ours, the local approximation was 0.014 eV (0.6% of their mean size) from canonical CCSD(T) on average, and at most 0.04 eV (3%), and bound every complex a little too weakly.", "water": "With outer waters, a water molecule's chemical potential is the step from (H₂O)₁₂ to (H₂O)₁₃, by the means of about 16 searches of each. Without them, it's that of one molecule in the continuum, at 55.34 mol/L.", "protons": "With outer waters, the proton's chemical potential is calculated, as the step from (H₂O)₁₂ to H⁺(H₂O)₁₂. Without them it isn't calculated: its hydration free energy is −1112.5 kJ/mol, which Tissandier and colleagues derived from measurements (as given by Kelly, Cramer and Truhlar, J. Phys. Chem. B 111, 408).", "properties": "Charges, spins and Wiberg's bond orders are of ωB97M-V's orbitals in SMD, in intrinsic atomic orbitals that are built on the free atoms' Hartree–Fock orbitals. The frontier levels are that calculation's too, where the lowest empty one is often a diffuse state, and the dipole is about the centre of mass.", "tests": "Of 464 species that were searched again with twice the starts, 13 came out over 14 kJ/mol lower with outer waters, which is 2.5 powers of ten in a constant, and 13 as much higher. The largest fall was 25 kJ/mol. Of 925 searches of outer waters on ions that had several, 1 ended over 25 kJ/mol above their middle one, or the lower of two. Such a stray is left out, but wouldn't be noticed in a complex with a ligand, which nearly always has only one. In 189 reactions with no outer waters, ωB97M-V/def2-QZVPPD was 2.9 kJ/mol from the main method on average (4.2% of their free energies' mean size). In 189 reactions with no outer waters, ωB97M-V by Psi4 was 0.9 kJ/mol from the main method on average (1.3% of their free energies' mean size).", "runs": "The runs below include those on rival forms, whose warnings needn't apply to the forms that are used."}, "results": [{"model": "with 12 outer waters", "equation": "[Y(C₂H₄NO₂)(H₂O)₆]²⁺ ⇌ [Y(C₂H₄NO₂)(OH)(H₂O)₅]⁺ + H⁺", "known_error": "Against 183 pKa values of complexes and oxoacids that were measured, or follow from measured constants, ωB97M-V's values with 12 outer waters were 1.6 powers of ten off on average (26% of their mean size), with a mean error of −0.3. The other methods' average misses were: PBE0-D3(BJ) 2.2, r²SCAN-D4 2.6, CCSD(T) 2.1 (on 81). Between like-charged cases that differ only in the ion or the ligand, the 1548 changes were off by 55% of their measured mean size, and 90% of the 1221 of a power of ten or more had the right sign. Within one oxidation state, the 563 changes were off by 80% of their measured mean size, and 85% of the 362 of a power of ten or more had the right sign. The check of ωB97M-V, whose marks were 2 powers of ten, 50% and 85%, was missed. For the 27 with this case's charges, the mean error was −0.4, with a standard deviation of 1.6. Too few have this ion or this ligand to give an error for those.", "scatter": "Independent searches of one solute's outer waters scatter by about 6 kJ/mol, which here is a standard deviation of about 1.4 in the value.", "pKa": {"ωB97M-V": 7.4, "PBE0-D3(BJ)": 6.6, "r²SCAN-D4": 5.3, "CCSD(T)": 7.8}, "agreement": "The 4 methods agree in sign, and span 2.5, or 34% of ωB97M-V's value. They share the structures and the model of the water, whose errors aren't in that spread."}, {"model": "with no outer waters", "equation": "[Y(C₂H₄NO₂)(H₂O)₆]²⁺ ⇌ [Y(C₂H₄NO₂)(OH)(H₂O)₅]⁺ + H⁺", "known_error": "Against 184 pKa values of complexes and oxoacids that were measured, or follow from measured constants, ωB97M-V's values with no outer waters were 3.7 powers of ten off on average (61% of their mean size), with a mean error of −1.6. The other methods' average misses were: PBE0-D3(BJ) 3.7, r²SCAN-D4 3.6, LC-ωPBE-D3(BJ) 3.8, CCSD(T) 4.3 (on 98). Between like-charged cases that differ only in the ion or the ligand, the 1583 changes were off by 91% of their measured mean size, and 87% of the 1256 of a power of ten or more had the right sign. Within one oxidation state, the 564 changes were off by 118% of their measured mean size, and 85% of the 363 of a power of ten or more had the right sign. The check of ωB97M-V, whose marks were 2 powers of ten, 50% and 85%, was missed. For the 27 with this case's charges, the mean error was −3.1, with a standard deviation of 2.6. Too few have this ion or this ligand to give an error for those.", "pKa": {"ωB97M-V": 7.4, "PBE0-D3(BJ)": 10.1, "r²SCAN-D4": 8.5, "LC-ωPBE-D3(BJ)": 10.5, "CCSD(T)": 9.4}, "agreement": "The 5 methods agree in sign, and span 3.1, or 42% of ωB97M-V's value. They share the structures and the model of the water, whose errors aren't in that spread.", "in_another_continuum": {"ωB97M-V in C-PCM": 4.1}}], "free_energy's_parts_kJ_per_mol": {"ωB97M-V energy in a vacuum": 669.7, "ωB97M-V SMD solvation": 539.2, "the protons' cited hydration": -1112.5, "B3LYP-D4 nuclear motion, with spin and symmetry": -54.0, "total with no outer waters": 42.4, "ωB97M-V change to the model with outer waters": 0.0, "total with 12 outer waters": 42.4}, "species": [{"species": "[Y(C₂H₄NO₂)(H₂O)₆]²⁺", "spin": "singlet", "coordination_number": 8, "shape": "dodecahedral", "bonds_to_the_centre": [{"donor": "carboxyl O of C₂H₄NO₂", "B3LYP-D4_lengths_Å": [2.277], "ωB97M-V_bond_orders": [0.44]}, {"donor": "amine N of C₂H₄NO₂", "B3LYP-D4_lengths_Å": [2.502], "ωB97M-V_bond_orders": [0.31]}, {"donor": "H₂O", "B3LYP-D4_lengths_Å": [2.391, 2.392, 2.414, 2.439, 2.439, 2.44], "ωB97M-V_bond_orders": [0.32, 0.32, 0.32, 0.29, 0.29, 0.29]}], "ωB97M-V_charges_e": {"Y": 1.46, "C₂H₄NO₂": -0.52, "H₂O, on average": 0.18}, "most_positive_proton": {"on": "O", "ωB97M-V_charge_e": 0.436, "B3LYP-D4_bond_length_Å": 0.97}, "ωB97M-V_levels_eV": {"highest filled": -10.147, "lowest empty": 0.326}, "ωB97M-V_dipole_D": 24.53, "ωB97M-V_SMD_solvation_energy_kJ_per_mol": -1029.1, "CCSD_T1_diagnostic": 0.0125, "B3LYP-D4_zero_point_energy_kJ_per_mol": 561.2, "symmetry_number": 1, "searched": {"relaxations by the learned potential": 176, "constitutions ranked by DFT": 32, "forms that DFT began to relax": 9}, "other_forms": [{"form": "[Y(C₂H₄NO₂)(H₂O)₇]²⁺", "spin": "singlet", "shape": "capped square antiprismatic", "donors": {"amine N of C₂H₄NO₂": 1, "carboxyl O of C₂H₄NO₂": 1, "H₂O": 7}, "free_energy_above_it_with_no_outer_waters_kJ_per_mol": {"ωB97M-V": 15.8, "PBE0-D3(BJ)": 22.5, "r²SCAN-D4": 14.4, "LC-ωPBE-D3(BJ)": 23.2}}, {"form": "[Y(C₂H₅NO₂)(OH)(H₂O)₇]²⁺", "spin": "singlet", "shape": "capped square antiprismatic", "donors": {"carboxyl O of C₂H₅NO₂": 1, "H₂O": 7, "OH": 1}, "the_ligands'_movable_protons_are_on": {"amine N": 1}, "free_energy_above_it_with_no_outer_waters_kJ_per_mol": {"ωB97M-V": 31.9, "PBE0-D3(BJ)": 33.2, "r²SCAN-D4": 17.0, "LC-ωPBE-D3(BJ)": 41.5}}], "B3LYP-D4_harmonic_wavenumbers_cm⁻¹": "47i 24 37 73 78 88 102 110 112 117 123 136 138 140 149 151 158 170 173 206 213 224 234 240 243 259 266 287 295 302 306 323 342 365 381 450 452 465 472 491 495 525 548 585 713 916 935 1046 1082 1161 1315 1352 1394 1432 1555 1557 1567 1574 1576 1579 1592 1627 3062 3116 3488 3558 3752 3754 3755 3756 3757 3758 3829 3829 3833 3836 3837 3839", "B3LYP-D4_atoms_Å": "Y 0.000 0.000 0.000; N 1.525 -1.919 -0.500; C 0.845 -2.976 -1.260; C -0.302 -2.411 -2.097; O -0.725 -1.244 -1.764; O -0.786 -3.096 -3.013; H 2.292 -1.531 -1.053; H 1.957 -2.306 0.341; H 0.394 -3.693 -0.556; H 1.527 -3.545 -1.912; O 1.853 0.198 1.576; O 1.787 1.007 -1.227; O -0.483 -1.654 1.659; O -0.462 1.938 1.363; O -2.407 -0.150 0.364; O -0.890 1.673 -1.536; H -1.343 2.345 1.365; H 1.621 1.872 -1.635; H -1.437 1.298 -2.245; H -1.293 -1.567 2.186; H -2.891 -0.532 -0.386; H 2.228 1.085 1.698; H -1.417 2.395 -1.159; H -0.157 1.955 2.284; H 0.191 -2.025 2.249; H 1.699 -0.144 2.471; H 2.707 1.020 -0.918; H -2.875 0.672 0.581", "forms_compared_with_outer_waters": {"about": "Each is from its own search, and as DFT left it. Their free energies are by ωB97M-V and the learned potential's vibrations, and are unsure by about 10 kJ/mol. ", "forms": [{"form": "[Y(C₂H₄NO₂)(H₂O)₆]²⁺", "spin": "singlet", "shape": "square antiprismatic", "donors": {"amine N of C₂H₄NO₂": 1, "carboxyl O of C₂H₄NO₂": 1, "H₂O": 6}, "free_energy_kJ_per_mol": 0}, {"form": "[Y(C₂H₅NO₂)(OH)(H₂O)₆]²⁺", "spin": "singlet", "shape": "square antiprismatic", "donors": {"carboxyl O of C₂H₅NO₂": 1, "H₂O": 6, "OH": 1}, "the_ligands'_movable_protons_are_on": {"amine N": 1}, "free_energy_kJ_per_mol": 25}, {"form": "[Y(C₂H₄NO₂)(H₂O)₇]²⁺", "spin": "singlet", "shape": "tricapped trigonal prismatic", "donors": {"amine N of C₂H₄NO₂": 1, "carboxyl O of C₂H₄NO₂": 1, "H₂O": 7}, "free_energy_kJ_per_mol": 27}]}, "its_clusters_with_outer_waters": [{"hydrogen_bonds_given_to_the_outer_waters": 12, "hydrogen_bonds_taken_from_them": 4, "ωB97M-V_charge_on_them_e": 0.57, "B3LYP-D4_bonds_to_the_centre_Å": {"carboxyl O of C₂H₄NO₂": [2.312], "amine N of C₂H₄NO₂": [2.523], "H₂O": [2.372, 2.391, 2.403, 2.44, 2.453, 2.459]}, "ωB97M-V_chemical_potential_less_that_with_no_outer_waters_kJ_per_mol": -22.3}], "the_first_cluster's_B3LYP-D4_atoms_Å": "Y 0.000 0.000 0.000; N 1.268 -2.181 -0.026; C 1.452 -2.705 -1.384; C 0.330 -2.236 -2.305; O -0.384 -1.265 -1.897; O 0.177 -2.798 -3.413; H 2.166 -2.104 0.454; H 0.703 -2.827 0.529; H 1.519 -3.803 -1.422; H 2.389 -2.307 -1.804; O 1.736 0.480 1.591; O 1.983 0.494 -1.204; O -0.668 -1.199 1.958; O -0.887 1.867 1.331; O -2.412 -0.278 -0.242; O -0.568 1.716 -1.658; H -1.867 1.976 1.241; H 1.886 0.702 -2.159; H -1.479 1.847 -2.029; H -1.585 -1.542 2.064; H -2.767 -0.451 -1.148; H 2.077 1.406 1.575; H -0.272 2.590 -1.323; H -0.692 1.989 2.289; H -0.323 -0.925 2.837; H 1.505 0.286 2.527; H 2.840 0.887 -0.902; H -2.930 0.483 0.119; O -3.552 1.907 0.903; H -3.937 2.550 0.247; H -4.197 1.815 1.620; O 1.135 1.101 -3.761; H 1.499 1.900 -4.170; H 0.416 1.419 -3.169; O 4.282 1.707 -0.420; H 4.872 1.122 0.080; H 3.843 2.272 0.258; O -2.042 -1.846 -4.642; H -2.467 -2.602 -5.075; H -1.219 -2.214 -4.217; O 2.645 3.064 1.306; H 1.897 3.488 0.818; H 2.859 3.651 2.046; O -3.214 -2.148 1.637; H -3.109 -1.533 0.875; H -3.943 -1.780 2.160; O -4.467 3.490 -1.065; H -3.966 3.021 -1.777; H -4.107 4.390 -1.050; O -0.441 2.368 4.020; H -1.254 2.573 4.509; H 0.147 3.124 4.177; O 0.671 -0.112 4.060; H 1.054 -0.456 4.881; H 0.281 0.770 4.267; O 0.397 3.804 -0.073; H 0.026 4.699 -0.033; H -0.153 3.250 0.535; O -2.995 2.007 -2.825; H -3.272 1.054 -2.875; H -2.909 2.307 -3.742; O -3.504 -0.638 -2.729; H -2.998 -1.129 -3.435; H -4.414 -0.968 -2.767"}, {"species": "[Y(C₂H₄NO₂)(OH)(H₂O)₅]⁺", "spin": "singlet", "coordination_number": 8, "shape": "dodecahedral", "bonds_to_the_centre": [{"donor": "carboxyl O of C₂H₄NO₂", "B3LYP-D4_lengths_Å": [2.317], "ωB97M-V_bond_orders": [0.4]}, {"donor": "amine N of C₂H₄NO₂", "B3LYP-D4_lengths_Å": [2.519], "ωB97M-V_bond_orders": [0.3]}, {"donor": "OH", "B3LYP-D4_lengths_Å": [2.178], "ωB97M-V_bond_orders": [0.67]}, {"donor": "H₂O", "B3LYP-D4_lengths_Å": [2.45, 2.459, 2.469, 2.47, 2.5], "ωB97M-V_bond_orders": [0.29, 0.28, 0.28, 0.27, 0.25]}], "ωB97M-V_charges_e": {"Y": 1.37, "C₂H₄NO₂": -0.56, "H₂O, on average": 0.16, "OH": -0.59}, "most_positive_proton": {"on": "O", "ωB97M-V_charge_e": 0.43, "B3LYP-D4_bond_length_Å": 0.97}, "ωB97M-V_levels_eV": {"highest filled": -10.005, "lowest empty": 0.421}, "ωB97M-V_dipole_D": 22.64, "ωB97M-V_SMD_solvation_energy_kJ_per_mol": -489.9, "CCSD_T1_diagnostic": 0.0132, "B3LYP-D4_zero_point_energy_kJ_per_mol": 526.5, "symmetry_number": 0.5, "searched": {"relaxations by the learned potential": 176, "constitutions ranked by DFT": 32, "forms that DFT began to relax": 9}, "other_forms": [{"form": "[Y(C₂H₄NO₂)(OH)(H₂O)₄]⁺", "spin": "singlet", "shape": "pentagonal bipyramidal", "donors": {"amine N of C₂H₄NO₂": 1, "carboxyl O of C₂H₄NO₂": 1, "H₂O": 4, "OH": 1}, "free_energy_above_it_with_no_outer_waters_kJ_per_mol": {"ωB97M-V": -2.9, "PBE0-D3(BJ)": -8.2, "r²SCAN-D4": -1.5, "LC-ωPBE-D3(BJ)": -9.3}}, {"form": "[Y(C₂H₄NO₂)(OH)(H₂O)₆]⁺", "spin": "singlet", "shape": "square antiprismatic", "donors": {"carboxyl O of C₂H₄NO₂": 1, "H₂O": 6, "OH": 1}, "free_energy_above_it_with_no_outer_waters_kJ_per_mol": {"ωB97M-V": 18.1, "PBE0-D3(BJ)": 16.7, "r²SCAN-D4": 10.1, "LC-ωPBE-D3(BJ)": 22.8}}], "B3LYP-D4_harmonic_wavenumbers_cm⁻¹": "25 51 59 71 86 91 93 96 110 117 121 124 137 144 152 157 168 178 187 195 211 219 229 234 250 264 268 283 290 294 308 320 364 410 438 443 449 454 459 470 472 544 588 709 911 926 1030 1085 1157 1308 1354 1402 1437 1558 1560 1563 1570 1573 1593 1616 3055 3109 3491 3564 3758 3758 3760 3761 3765 3833 3836 3837 3838 3840 3847", "B3LYP-D4_atoms_Å": "Y 0.000 0.000 0.000; N 0.465 2.395 0.625; C -0.488 3.318 -0.003; C -1.843 2.648 -0.235; O -1.861 1.368 -0.191; O -2.836 3.358 -0.482; H 1.424 2.682 0.425; H 0.366 2.426 1.642; H -0.108 3.604 -0.996; H -0.636 4.248 0.569; O 0.957 -2.109 -0.798; O -1.853 -1.590 0.363; O -1.061 -0.489 -2.210; O 1.302 0.967 -1.848; O 0.028 -0.343 2.151; O 2.383 0.025 0.647; H 1.749 -2.432 -0.340; H 0.358 -2.870 -0.851; H -2.211 -2.067 -0.402; H -1.709 -2.263 1.047; H -1.058 -1.406 -2.527; H -1.987 -0.204 -2.257; H 1.226 0.526 -2.708; H 2.237 1.206 -1.753; H -0.778 -0.601 2.617; H 2.534 -0.378 1.517; H 3.034 -0.383 0.054", "forms_compared_with_outer_waters": {"about": "Each is from its own search, and as DFT left it. Their free energies are by ωB97M-V and the learned potential's vibrations, and are unsure by about 10 kJ/mol. ", "forms": [{"form": "[Y(C₂H₄NO₂)(OH)(H₂O)₅]⁺", "spin": "singlet", "shape": "square antiprismatic", "donors": {"amine N of C₂H₄NO₂": 1, "carboxyl O of C₂H₄NO₂": 1, "H₂O": 5, "OH": 1}, "free_energy_kJ_per_mol": 0}, {"form": "[Y(C₂H₄NO₂)(OH)(H₂O)₆]⁺", "spin": "singlet", "shape": "square antiprismatic", "donors": {"carboxyl O of C₂H₄NO₂": 1, "H₂O": 6, "OH": 1}, "free_energy_kJ_per_mol": 9}, {"form": "[Y(C₂H₄NO₂)(OH)(H₂O)₄]⁺", "spin": "singlet", "shape": "pentagonal bipyramidal", "donors": {"amine N of C₂H₄NO₂": 1, "carboxyl O of C₂H₄NO₂": 1, "H₂O": 4, "OH": 1}, "free_energy_kJ_per_mol": 12}]}, "its_clusters_with_outer_waters": [{"hydrogen_bonds_given_to_the_outer_waters": 11, "hydrogen_bonds_taken_from_them": 6, "ωB97M-V_charge_on_them_e": 0.21, "B3LYP-D4_bonds_to_the_centre_Å": {"carboxyl O of C₂H₄NO₂": [2.364], "amine N of C₂H₄NO₂": [2.504], "OH": [2.28], "H₂O": [2.389, 2.428, 2.446, 2.481, 2.508]}, "ωB97M-V_chemical_potential_less_that_with_no_outer_waters_kJ_per_mol": -29.4}], "the_first_cluster's_B3LYP-D4_atoms_Å": "Y 0.000 0.000 0.000; N 0.299 2.046 1.411; C -0.439 3.211 0.920; C -1.700 2.791 0.173; O -1.771 1.556 -0.177; O -2.570 3.639 -0.091; H 1.283 2.278 1.549; H -0.070 1.776 2.330; H 0.182 3.762 0.197; H -0.715 3.919 1.717; O 1.018 -2.085 -0.879; O -2.056 -1.290 0.311; O -0.864 -0.500 -2.301; O 1.038 1.549 -1.493; O 0.137 -0.962 2.063; O 2.339 -0.065 0.647; H 1.203 -2.647 -0.087; H 0.371 -2.604 -1.412; H -2.784 -1.282 -0.362; H -1.896 -2.248 0.487; H -1.126 -1.442 -2.366; H -1.669 0.025 -2.518; H 1.216 1.209 -2.400; H 1.830 2.083 -1.234; H -0.705 -0.992 2.537; H 2.545 0.030 1.601; H 3.145 0.152 0.129; O -3.145 1.005 -2.395; H -2.761 1.355 -1.546; H -3.392 1.771 -2.932; O 3.323 2.904 -0.890; H 3.867 2.085 -0.931; H 3.359 3.183 0.038; O 1.294 0.225 -3.911; H 0.465 -0.147 -3.538; H 1.992 -0.383 -3.581; O -1.114 -3.278 -2.138; H -1.382 -3.697 -1.288; H -1.010 -3.994 -2.781; O 4.466 0.398 -1.059; H 4.097 -0.288 -1.670; H 5.348 0.091 -0.803; O 3.099 -1.418 -2.548; H 3.516 -2.206 -2.929; H 2.408 -1.750 -1.923; O 0.914 -3.361 1.513; H 1.534 -3.731 2.156; H 0.634 -2.437 1.845; O -1.514 -3.977 0.495; H -0.636 -3.957 0.951; H -2.065 -4.613 0.975; O -4.136 -1.347 -1.453; H -3.940 -0.507 -1.929; H -3.973 -2.047 -2.102; O -3.176 -0.031 2.516; H -2.797 -0.506 1.738; H -3.620 -0.716 3.037; O -1.314 1.385 3.992; H -0.662 0.746 4.316; H -1.960 0.844 3.479; O 2.142 0.030 3.407; H 2.581 -0.688 3.885; H 1.312 -0.383 3.003"}], "run_times": ["a search by a learned potential (OrbMol-v2, with a cheap continuum), with single points and forces by B3LYP-D4 in C-PCM water in PySCF, 2 runs (33 to 34 atoms): 1,149 to 1,489 s each on 8 vCPUs (AMD EPYC, Intel Xeon).", "relaxation of the likeliest forms by B3LYP-D4 in C-PCM water, in PySCF, 3 runs (33 to 34 atoms): 992 to 1,438 s each on 16 vCPUs (AMD EPYC).", "a search by a learned potential (OrbMol-v2, with a cheap continuum), with single points by B3LYP-D4 in C-PCM water in PySCF (3 atoms): 18 s on 8 vCPUs (AMD EPYC).", "relaxation of the likeliest forms by B3LYP-D4 in C-PCM water, in PySCF (3 atoms): 17 s on 4 vCPUs (AMD EPYC).", "vibrations by B3LYP-D4 in C-PCM water, in PySCF (3 atoms): 5 s on 4 vCPUs (AMD EPYC).", "def2-TZVPD single points in PySCF, in four functionals in SMD water, and in ωB97M-V also in C-PCM and a vacuum, 6 runs (3 to 28 atoms): 11 to 1,198 s each on 4 vCPUs (AMD EPYC, Intel Xeon).", "def2-TZVPD single points in PySCF, in four functionals in SMD water, and in ωB97M-V also in C-PCM and a vacuum, 3 runs (30 to 34 atoms): 796 to 1,388 s each on 8 vCPUs (AMD EPYC, Intel Xeon).", "vibrations by B3LYP-D4 in C-PCM water, in PySCF, 5 runs (24 to 31 atoms): 756 to 1,918 s each on 16 vCPUs (AMD EPYC, Intel Xeon).", "vibrations by B3LYP-D4 in C-PCM water, in PySCF (34 atoms): 1,081 s on 32 vCPUs (AMD EPYC).", "a search of outer waters by a learned potential (OrbMol-v2, with a cheap continuum), 7 runs (60 to 70 atoms): 776 to 1,647 s each on 32 vCPUs (AMD EPYC, Intel Xeon).", "relaxation with outer waters by B3LYP-D4 in C-PCM water, in PySCF, 6 runs (63 to 70 atoms): 889 to 2,146 s each on 32 vCPUs (AMD EPYC, Intel Xeon).", "def2-TZVPD single points in PySCF, in three functionals in SMD water, 7 runs (60 to 70 atoms): 895 to 2,133 s each on 32 vCPUs (AMD EPYC, Intel Xeon).", "vibrations with outer waters by B3LYP-D4 in C-PCM water, in PySCF, 6 runs (63 to 64 atoms): 3,708 to 7,812 s each on 32 vCPUs (AMD EPYC, Intel Xeon).", "relaxation of the likeliest forms by B3LYP-D4 in C-PCM water, in PySCF (24 atoms): 206 s on 8 vCPUs (AMD EPYC).", "a search for forms with more bound waters by a learned potential (OrbMol-v2, with a cheap continuum), with single points by B3LYP-D4 in C-PCM water in PySCF (30 atoms): 129 s on 8 vCPUs (AMD EPYC).", "relaxation with outer waters by B3LYP-D4 in C-PCM water, in PySCF (60 atoms): 1,757 s on 16 vCPUs (Intel Xeon)."]}